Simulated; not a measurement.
{"formula": "RbNaV2O6", "space_group": "C2/c", "property": "spin–orbit splittings at the band edges", "method": {"name": "r²SCAN with spin–orbit coupling", "program": "dft", "known_error": "In our tests on 11 semiconductors with no atom heavier than tellurium, r²SCAN's split-off energies were typically 5% under the measured ones (in Carrier and Wei, arXiv:cond-mat/0403409), while its gaps are usually too narrow, and its spin splittings have had only one test against measurement (Sakano et al., arXiv:1205.3005)."}, "notes": ["The bands, and so the gap, were made self-consistent with spin–orbit coupling, with no atom moved.", "The crystal has an inversion, which with time reversal keeps every level twofold, so no band's spins are split.", "Coordinates of k are in the reciprocal axes of the conventional cell.", "The remaining notes are on the crystal's structure and ground state.", "In a chromate or an alkali metal's vanadate, the gap in r²SCAN can be too wide, as four were by 15 to 23% in our tests."], "values": {"r²SCAN_gap_without_the_coupling_eV": 3.62, "r²SCAN_gap_with_the_coupling_eV": 3.62, "valence_top_at": "near k = (1.06, 0, −0.31)", "conduction_bottom_at": "near k = (0.64, 0, −0.31)", "valence_spin_splitting_meV": 0, "valence_spin_splitting_coefficient_α_eV_Å": 0, "conduction_spin_splitting_meV": 0, "conduction_spin_splitting_coefficient_α_eV_Å": 0}, "structure": {"cell": {"a": 10.62, "b": 10.361, "c": 5.821, "beta": 103.24}, "sites": [["Rb", "4e", 0, 0.1979, 0.25], ["Na", "4e", 0, 0.5968, 0.25], ["V", "8f", 0.2158, 0.0825, 0.793], ["O", "8f", 0.1251, 0.421, 0.1419], ["O", "8f", 0.1557, 0.0118, 0.0302], ["O", "8f", 0.1605, 0.2297, 0.7376]], "relaxed_in": "r²SCAN", "starting_structure": "a guess, made by putting other elements into another crystal's structure, and relaxing or resizing it with learned potentials"}, "ground_state": {"method": "r²SCAN", "program": "dft", "energy_above_hull_meV_per_atom": 0, "magnetic_order": "none"}, "notes_on_the_results": {"notes": ["Without the coupling, neither edge is a threefold level that lies clear of the other bands, so no split-off energy is given."]}, "run_times": {"this_property": ["r²SCAN+SOC single point with band energies (20 atoms, 30 k-points, with a search for the band edges over many further k-points): 17 s on 16 vCPUs (AMD EPYC)."]}}